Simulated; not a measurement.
{"material": "amorphous C₆₆H₃₄ at 2.279 g/cm³", "family": "covalent amorphous films", "design": {"base": "C", "second": "H", "second_percent": 34, "third": null, "third_percent": 0, "fourth": null, "fourth_percent": 0, "packing": 85}, "nominal_atomic_percent": {"C": 66.0, "H": 34.0}, "method": "One cell of this glass, which learned potentials quenched from the melt and DFT then relaxed. One cell's values scatter about the glass's. Springs hindered gas molecules from forming while it was hot, and where there is Si they also hinder any O from bonding to C or H. The density is an input. So fast a quench leaves far more dangling bonds than a real film has, and the composition may really crystallise or unmix. VASP then calculated the cells in r²SCAN+rVV10 at one k-point, without spin. A cell counts as relaxed if no force is over 0.15 eV/Å. A learned potential proposes how the ions follow a strain or a field, and directions in which it slides are pinned. That can leave one cell's modulus a fifth too high. The moduli are Voigt's averages, an upper bound. Neighbours are counted within 0.4 Å of the sum of their covalent radii but not across four-membered rings, and their means are over the atoms other than hydrogen. The mean bond length averages each kind of bond's median, and leaves out bonds to hydrogen. The formation energy is from the elements' crystals and molecules, whose runs had their own cutoff and k-meshes, with no correction. The electrons' responses are plain r²SCAN's. The spectrum is of independent electrons on a finer mesh, with the empty bands raised by HSE06's shift. The index is at 633 nm, from ε∞ in a finite field, with that spectrum's dispersion. A defect's absorption can pull a cell's index below √ε∞.", "check_against_measurements": {"summary": "Against measurements on deposited films, at their measured densities, this method's mean error, and its root-mean-square error in a change, were: Young's modulus 15% high and 31% (9 cases, and 4 with no value); index 31% high and 76% (10 cases, and 7 with no value); dielectric constant κ 4% low and 23% (13 cases, and 1 with no value). Over amorphous materials of all sorts, they were 1% high and 2% for 50 bond lengths, and 1% high and 13% for 53 coordination numbers. The index did no better than predicting no change. No formation energy or thermal conductivity was compared.", "properties": {"Young's modulus": {"bar": "missed, with an error in a change of 31%, against a bar of 22% and 143% for predicting no change", "least_change_taken_as_resolved": "37%"}, "dielectric constant κ": {"bar": "missed, with an error in a change of 23%, against a bar of 15% and 40% for predicting no change", "least_change_taken_as_resolved": "27%"}, "mean bond length": {"bar": "missed, with an error in a change of 2.7% among films, against a bar of 2% and 22% for predicting no change", "least_change_taken_as_resolved": "4%"}, "mean coordination number": {"bar": "missed, with an error in a change of 13% (15% among films), against a bar of 10% and 69% for predicting no change", "least_change_taken_as_resolved": "17%"}}, "failed": {"refractive index": "an error in a change of 76%, against a bar of 3.5% and 18% for predicting no change"}}, "atoms_in_the_cell": {"C": 86, "H": 44}, "density_g_per_cm3": 2.279, "youngs_modulus_gpa": 272.696, "mean_coordination": 3.442, "mean_bond_length_angstrom": 1.483, "formation_energy_ev_per_atom": 0.241, "pressure_gpa": 13.181, "bulk_modulus_gpa": 185.281, "shear_modulus_gpa": 108.67, "hse06_gap_between_levels_at_gamma_ev": 0.689, "failures": ["It gave no response to a field. The electrons didn't reach self-consistency."], "structure_from_the_learned_potential": {"cubic_cell_side_angstrom": 9.225, "positions_angstrom": {"C": [[4.179, 0.781, 7.326], [5.386, 7.909, 8.768], [0.631, 7.394, 5.841], [5.912, 7.509, 4.569], [8.978, 0.734, 5.848], [3.719, 2.81, 3.854], [5.011, 2.528, 5.857], [7.484, 0.344, 6.09], [1.04, 6.702, 8.817], [3.046, 5.876, 2.113], [5.208, 6.542, 3.768], [3.942, 6.722, 6.689], [6.828, 3.822, 1.257], [1.78, 5.301, 4.149], [6.505, 0.553, 4.948], [8.461, 5.274, 0.338], [0.509, 5.327, 3.423], [6.164, 3.418, 2.386], [7.868, 5.725, 5.894], [2.688, 0.493, 7.231], [5.467, 1.426, 4.881], [0.659, 2.655, 0.965], [4.556, 2.164, 7.199], [0.899, 8.166, 4.636], [7.291, 8.576, 2.702], [8.601, 4.436, 8.438], [4.446, 5.531, 0.007], [4.756, 1.642, 3.544], [2.982, 2.897, 1.605], [0.578, 4.205, 6.155], [2.397, 8.33, 7.726], [0.241, 8.594, 1.514], [0.064, 6.379, 0.534], [5.719, 1.309, 1.379], [2.015, 1.569, 7.983], [2.738, 7.211, 6.837], [5.97, 3.665, 5.587], [7.535, 2.622, 7.126], [6.83, 6.198, 1.927], [4.007, 3.039, 8.197], [4.419, 5.794, 1.542], [1.296, 8.882, 0.691], [0.305, 0.169, 4.612], [7.778, 7.902, 7.877], [8.408, 7.065, 5.661], [8.575, 0.273, 2.343], [7.354, 5.119, 1.182], [1.601, 6.382, 6.39], [2.629, 2.619, 8.554], [3.269, 8.845, 3.527], [5.47, 6.436, 8.573], [6.78, 0.767, 8.456], [3.114, 4.399, 5.97], [4.707, 4.171, 8.573], [5.438, 6.237, 2.345], [2.491, 2.708, 3.013], [4.178, 5.483, 5.81], [8.877, 7.332, 1.46], [1.976, 3.241, 0.522], [4.796, 0.207, 1.556], [7.714, 3.344, 8.289], [6.544, 8.618, 4.0], [2.971, 5.635, 3.575], [7.464, 3.284, 5.802], [5.119, 7.244, 7.339], [1.652, 8.001, 8.841], [7.456, 8.042, 6.434], [8.629, 4.457, 3.952], [3.537, 3.01, 5.339], [6.479, 1.653, 0.268], [1.068, 5.908, 7.686], [5.668, 2.157, 2.473], [4.134, 5.885, 4.348], [7.042, 2.923, 0.218], [1.77, 5.031, 5.586], [6.151, 7.321, 6.161], [4.511, 8.43, 0.613], [4.296, 0.376, 2.873], [6.544, 5.89, 6.127], [9.104, 0.889, 3.523], [8.448, 4.432, 5.465], [7.197, 1.256, 7.251], [5.554, 4.958, 6.058], [0.373, 4.745, 7.527], [6.749, 8.557, 8.742], [7.665, 7.261, 2.144]], "H": [[4.224, 3.706, 3.506], [0.852, 1.84, 1.638], [0.034, 2.286, 0.171], [3.627, 7.859, 0.791], [7.111, 8.449, 0.524], [1.297, 7.711, 3.756], [8.787, 3.448, 3.592], [7.9, 6.856, 8.097], [5.911, 3.769, 4.511], [0.98, 1.403, 8.228], [3.44, 5.84, 8.928], [1.881, 4.312, 0.365], [7.705, 4.807, 3.524], [8.194, 1.041, 1.676], [2.404, 0.473, 6.17], [8.734, 1.878, 3.711], [1.857, 0.564, 0.787], [0.843, 3.15, 6.139], [2.599, 6.849, 1.875], [5.999, 4.172, 3.124], [8.189, 7.229, 4.598], [5.698, 4.161, 8.166], [6.564, 8.97, 1.996], [3.005, 4.227, 7.024], [4.388, 0.504, 8.356], [3.819, 3.585, 1.586], [3.42, 1.949, 1.303], [4.73, 0.151, 6.646], [8.718, 8.393, 8.11], [0.646, 8.108, 6.658], [0.148, 6.352, 3.391], [7.621, 2.545, 5.028], [0.271, 0.457, 6.752], [2.003, 1.746, 3.143], [9.079, 1.8, 5.792], [3.617, 8.111, 4.251], [2.398, 5.182, 1.608], [1.768, 3.453, 3.316], [6.454, 6.011, 8.599], [2.794, 2.294, 5.686], [2.639, 0.294, 4.093], [0.075, 3.371, 1.531], [0.662, 5.088, 2.376], [2.653, 8.337, 2.799]]}}, "structure_relaxed_by_dft": {"cubic_cell_side_angstrom": 9.225, "positions_angstrom": {"C": [[4.168, 0.755, 7.233], [5.342, 7.967, 8.758], [0.586, 7.416, 5.778], [5.914, 7.497, 4.583], [8.94, 0.775, 5.829], [3.717, 2.84, 3.821], [5.012, 2.555, 5.789], [7.453, 0.357, 6.078], [1.023, 6.739, 8.81], [3.088, 5.821, 2.107], [5.245, 6.468, 3.802], [3.903, 6.77, 6.692], [6.901, 3.75, 1.317], [1.812, 5.315, 4.155], [6.499, 0.555, 4.914], [8.494, 5.251, 0.37], [0.53, 5.303, 3.431], [6.233, 3.332, 2.437], [7.78, 5.727, 5.861], [2.677, 0.514, 7.179], [5.478, 1.455, 4.828], [0.736, 2.689, 0.926], [4.584, 2.149, 7.134], [0.881, 8.243, 4.566], [7.242, 8.55, 2.666], [8.619, 4.421, 8.464], [4.472, 5.56, 9.123], [4.716, 1.639, 3.525], [3.048, 2.91, 1.546], [0.551, 4.226, 6.174], [2.349, 8.375, 7.697], [0.201, 8.622, 1.5], [0.08, 6.376, 0.549], [5.645, 1.287, 1.359], [2.064, 1.62, 7.939], [2.689, 7.248, 6.8], [5.927, 3.731, 5.701], [7.513, 2.629, 7.14], [6.865, 6.123, 1.974], [4.125, 3.031, 8.065], [4.461, 5.719, 1.5], [1.252, 8.925, 0.68], [0.226, 0.243, 4.562], [7.764, 7.919, 7.866], [8.353, 7.084, 5.595], [8.481, 0.27, 2.3], [7.404, 5.065, 1.237], [1.565, 6.407, 6.364], [2.74, 2.638, 8.511], [3.382, 8.735, 3.673], [5.463, 6.523, 8.576], [6.742, 0.77, 8.442], [3.08, 4.405, 5.991], [4.893, 4.355, 8.152], [5.453, 6.143, 2.349], [2.522, 2.735, 2.95], [4.153, 5.482, 5.891], [8.866, 7.333, 1.456], [2.061, 3.273, 0.467], [4.679, 0.211, 1.538], [7.746, 3.31, 8.318], [6.534, 8.592, 4.002], [3.019, 5.598, 3.595], [7.417, 3.317, 5.827], [5.082, 7.32, 7.339], [1.614, 8.048, 8.821], [7.433, 8.05, 6.42], [8.721, 4.359, 3.987], [3.543, 3.027, 5.307], [6.441, 1.634, 0.268], [1.032, 5.953, 7.676], [5.637, 2.112, 2.464], [4.195, 5.812, 4.406], [7.082, 2.869, 0.256], [1.755, 5.057, 5.603], [6.121, 7.327, 6.184], [4.435, 8.436, 0.609], [4.195, 0.376, 2.887], [6.518, 5.877, 6.28], [8.956, 0.939, 3.497], [8.422, 4.439, 5.477], [7.149, 1.261, 7.246], [5.425, 4.878, 6.544], [0.369, 4.761, 7.545], [6.723, 8.568, 8.732], [7.664, 7.234, 2.145]], "H": [[4.268, 3.712, 3.481], [0.893, 1.885, 1.626], [0.104, 2.305, 0.143], [3.593, 7.801, 0.802], [7.089, 8.464, 0.512], [1.121, 7.763, 3.632], [9.072, 3.346, 3.795], [7.909, 6.877, 8.097], [5.848, 4.144, 4.7], [1.022, 1.505, 8.187], [3.455, 5.871, 8.864], [1.958, 4.348, 0.312], [7.806, 4.503, 3.439], [8.111, 1.027, 1.61], [2.329, 0.478, 6.131], [8.456, 1.87, 3.697], [1.784, 0.629, 0.747], [0.811, 3.167, 6.163], [2.626, 6.788, 1.844], [6.088, 4.037, 3.229], [8.138, 7.245, 4.536], [5.854, 4.086, 8.536], [6.478, 8.861, 1.962], [2.947, 4.167, 7.037], [4.414, 0.477, 8.244], [3.902, 3.584, 1.521], [3.452, 1.949, 1.246], [4.703, 0.131, 6.532], [8.693, 8.436, 8.096], [0.584, 8.123, 6.597], [0.107, 6.301, 3.407], [7.51, 2.579, 5.039], [0.264, 0.503, 6.723], [2.047, 1.761, 3.084], [9.002, 1.846, 5.782], [3.84, 8.507, 4.638], [2.412, 5.12, 1.642], [1.767, 3.461, 3.21], [6.461, 6.123, 8.619], [2.811, 2.294, 5.663], [2.41, 9.186, 4.009], [0.165, 3.428, 1.478], [0.69, 5.057, 2.383], [3.118, 7.818, 3.18]]}}, "run_times": ["melt and quenches on learned NEPs in LAMMPS, and an anneal on PET-MAD-S 1.6, 6 runs (129 to 130 atoms): 5,615 to 5,937 s each on 4 vCPUs (Intel Xeon).", "r²SCAN+rVV10 relaxation in VASP, 6 runs (129 to 130 atoms): 371 to 886 s each on 16 vCPUs (AMD EPYC, Intel Xeon).", "a step, with no result, 4 runs: 55 to 5,319 s each on 16 vCPUs (AMD EPYC, Intel Xeon).", "r²SCAN+rVV10 elastic constants in VASP, 6 runs (129 to 130 atoms): 649 to 968 s each on 16 vCPUs (AMD EPYC).", "HSE06 levels in VASP, 4 runs (129 to 130 atoms): 73 to 115 s each on 16 vCPUs (AMD EPYC, Intel Xeon).", "r²SCAN optical spectrum in VASP, 4 runs (129 to 130 atoms): 179 to 410 s each on 16 vCPUs (AMD EPYC, Intel Xeon)."]}